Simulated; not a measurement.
{"series": "Permittivity and gap: perovskite SrTiO₃, as a (110) film clamped to the lattice of an electrode", "what_changes": "the electrode", "about": "These values are gathered from the members' own records, and the series may have further members that aren't given here. A pair of members is compared in the methods that have both. The methods disagree on it if two put it in opposite orders, each by more than any stated margin, and it's otherwise too close to tell if one is within that margin. Signs are counted likewise. A percentage is null where the mean size is within the margin. Agreement between methods doesn't show that they're right.", "quantities": [{"quantity": "1000 over the static permittivity normal to the film", "methods_and_checks": ["DFT in VASP at 0 K, in small ordered cells, from structures that the learned potential PET-MAD proposed. Each functional has its own relaxations. A ferroelectric cell's permittivity is that of one frozen domain. So a dopant or strain that makes it more polar can lower it here, and yet raise it at room temperature, by bringing the Curie point nearer. No such permittivity has a check against measurements. Of the checks against measurements that bear on such cells, r²SCAN+rVV10 passed 2 and missed 3, as the members' records say. Undoped SrTiO₃ is slightly ferroelectric here in r²SCAN+rVV10 and PBEsol, but not in the LDA, so a change that undoes this can raise its permittivity. The real crystal isn't polar even when cold, because of its ions' quantum motion, which is left out here."], "members": [{"member": "BaSnO₃", "note": "By formal charges, its ions' shifts give a polarisation in µC/cm² of 39 in r²SCAN+rVV10, 42.6 in PBEsol and 39.8 in the LDA. Its own record lists a doubt.", "r²SCAN+rVV10": 25.6, "PBEsol": 26.2, "LDA": 22.8}, {"member": "CaRuO₃", "note": "By formal charges, its ions' shifts give a polarisation in µC/cm² of 3.2 in r²SCAN+rVV10, 7 in PBEsol and 0 in the LDA. Its own record lists a doubt.", "r²SCAN+rVV10": 0.8, "PBEsol": 3.0, "LDA": 2.3}, {"member": "LaNiO₃", "note": "By formal charges, its ions' shifts give a polarisation in µC/cm² of 3 in r²SCAN+rVV10, 7.4 in PBEsol and 0 in the LDA. Its own record lists a doubt.", "r²SCAN+rVV10": 0.7, "PBEsol": 3.4, "LDA": 2.1}, {"member": "SrIrO₃", "note": "By formal charges, its ions' shifts give a polarisation in µC/cm² of 14.3 in r²SCAN+rVV10, 17.2 in PBEsol and 9.4 in the LDA. Its own record lists a doubt.", "r²SCAN+rVV10": 1.8, "PBEsol": 4.4, "LDA": 2.4}, {"member": "SrMoO₃", "note": "By formal charges, its ions' shifts give a polarisation in µC/cm² of 18.9 in r²SCAN+rVV10, 20.8 in PBEsol and 15.2 in the LDA. Its own record lists a doubt.", "r²SCAN+rVV10": 6.8, "PBEsol": 8.3, "LDA": 3.8}, {"member": "SrNbO₃", "note": "By formal charges, its ions' shifts give a polarisation in µC/cm² of 27.1 in r²SCAN+rVV10, 29.1 in PBEsol and 24.2 in the LDA. Its own record lists a doubt.", "r²SCAN+rVV10": 13.2, "PBEsol": 13.8, "LDA": 10.3}, {"member": "SrRuO₃", "note": "By formal charges, its ions' shifts give a polarisation in µC/cm² of 11 in r²SCAN+rVV10, 14.3 in PBEsol and 2.9 in the LDA. Its own record lists a doubt.", "r²SCAN+rVV10": 2.5, "PBEsol": 5.0, "LDA": 0.7}, {"member": "SrVO₃", "note": "By formal charges, its ions' shifts give a polarisation in µC/cm² of 3.1 in r²SCAN+rVV10, 7 in PBEsol and 0 in the LDA. Its own record lists a doubt.", "r²SCAN+rVV10": 0.8, "PBEsol": 3.0, "LDA": 2.4}], "agreement": {"margin": 0.4, "all methods": {"on_each_member's_sign": {"agree": 8, "disagree": 0}, "on_each_pair's_order": {"agree": 18, "disagree": 4, "too_close_to_tell": 6}}, "PBEsol against r²SCAN+rVV10": {"on_each_member's_sign": {"agree": 8, "disagree": 0}, "on_each_pair's_order": {"agree": 25, "disagree": 0, "too_close_to_tell": 3}, "mean_difference": 1.86, "mean_absolute_difference_as_percent_of_the_mean_size": 28.5, "mean_absolute_difference_in_changes_between_members_as_percent_of_their_mean_size": 10.9}, "LDA against r²SCAN+rVV10": {"on_each_member's_sign": {"agree": 8, "disagree": 0}, "on_each_pair's_order": {"agree": 18, "disagree": 4, "too_close_to_tell": 6}, "mean_difference": -0.675, "mean_absolute_difference_as_percent_of_the_mean_size": 29.9, "mean_absolute_difference_in_changes_between_members_as_percent_of_their_mean_size": 27.1}}}, {"quantity": "1000 over the mean static permittivity", "methods_and_checks": ["DFT in VASP at 0 K, in small ordered cells, from structures that the learned potential PET-MAD proposed. Each functional has its own relaxations. A ferroelectric cell's permittivity is that of one frozen domain. So a dopant or strain that makes it more polar can lower it here, and yet raise it at room temperature, by bringing the Curie point nearer. No such permittivity has a check against measurements. Of the checks against measurements that bear on such cells, r²SCAN+rVV10 passed 2 and missed 3, as the members' records say. Undoped SrTiO₃ is slightly ferroelectric here in r²SCAN+rVV10 and PBEsol, but not in the LDA, so a change that undoes this can raise its permittivity. The real crystal isn't polar even when cold, because of its ions' quantum motion, which is left out here."], "members": [{"member": "BaSnO₃", "note": "By formal charges, its ions' shifts give a polarisation in µC/cm² of 39 in r²SCAN+rVV10, 42.6 in PBEsol and 39.8 in the LDA. Its own record lists a doubt.", "r²SCAN+rVV10": 22.8, "PBEsol": 24.2, "LDA": 20.6}, {"member": "CaRuO₃", "note": "By formal charges, its ions' shifts give a polarisation in µC/cm² of 3.2 in r²SCAN+rVV10, 7 in PBEsol and 0 in the LDA. Its own record lists a doubt.", "r²SCAN+rVV10": 1.7, "PBEsol": 3.2, "LDA": 3.1}, {"member": "LaNiO₃", "note": "By formal charges, its ions' shifts give a polarisation in µC/cm² of 3 in r²SCAN+rVV10, 7.4 in PBEsol and 0 in the LDA. Its own record lists a doubt.", "r²SCAN+rVV10": 1.6, "PBEsol": 3.8, "LDA": 3.0}, {"member": "SrIrO₃", "note": "By formal charges, its ions' shifts give a polarisation in µC/cm² of 14.3 in r²SCAN+rVV10, 17.2 in PBEsol and 9.4 in the LDA. Its own record lists a doubt.", "r²SCAN+rVV10": 1.5, "PBEsol": 4.4, "LDA": 1.9}, {"member": "SrMoO₃", "note": "By formal charges, its ions' shifts give a polarisation in µC/cm² of 18.9 in r²SCAN+rVV10, 20.8 in PBEsol and 15.2 in the LDA. Its own record lists a doubt.", "r²SCAN+rVV10": 6.9, "PBEsol": 8.4, "LDA": 3.4}, {"member": "SrNbO₃", "note": "By formal charges, its ions' shifts give a polarisation in µC/cm² of 27.1 in r²SCAN+rVV10, 29.1 in PBEsol and 24.2 in the LDA. Its own record lists a doubt.", "r²SCAN+rVV10": 12.6, "PBEsol": 13.6, "LDA": 9.6}, {"member": "SrRuO₃", "note": "By formal charges, its ions' shifts give a polarisation in µC/cm² of 11 in r²SCAN+rVV10, 14.3 in PBEsol and 2.9 in the LDA. Its own record lists a doubt.", "r²SCAN+rVV10": 2.5, "PBEsol": 4.4, "LDA": 1.0}, {"member": "SrVO₃", "note": "By formal charges, its ions' shifts give a polarisation in µC/cm² of 3.1 in r²SCAN+rVV10, 7 in PBEsol and 0 in the LDA. Its own record lists a doubt.", "r²SCAN+rVV10": 1.6, "PBEsol": 3.2, "LDA": 3.2}], "agreement": {"margin": 0.4, "all methods": {"on_each_member's_sign": {"agree": 8, "disagree": 0}, "on_each_pair's_order": {"agree": 15, "disagree": 7, "too_close_to_tell": 6}}, "PBEsol against r²SCAN+rVV10": {"on_each_member's_sign": {"agree": 8, "disagree": 0}, "on_each_pair's_order": {"agree": 21, "disagree": 0, "too_close_to_tell": 7}, "mean_difference": 1.75, "mean_absolute_difference_as_percent_of_the_mean_size": 27.3, "mean_absolute_difference_in_changes_between_members_as_percent_of_their_mean_size": 8.4}, "LDA against r²SCAN+rVV10": {"on_each_member's_sign": {"agree": 8, "disagree": 0}, "on_each_pair's_order": {"agree": 15, "disagree": 4, "too_close_to_tell": 9}, "mean_difference": -0.675, "mean_absolute_difference_as_percent_of_the_mean_size": 29.3, "mean_absolute_difference_in_changes_between_members_as_percent_of_their_mean_size": 31.9}}}, {"quantity": "the permittivity between fields of ±1 MV/cm normal to the film", "methods_and_checks": ["DFT in VASP at 0 K, in small ordered cells, from structures that the learned potential PET-MAD proposed. Each functional has its own relaxations. Of the checks against measurements that bear on such cells, r²SCAN+rVV10 passed none and missed 1, as the members' records say."], "members": [{"member": "BaSnO₃", "note": "Its own record lists a doubt.", "r²SCAN+rVV10": 39.5, "PBEsol": 38.3, "LDA": 43.9}, {"member": "CaRuO₃", "note": "The field switches it in r²SCAN+rVV10 and PBEsol. Its own record lists a doubt.", "r²SCAN+rVV10": 248.0, "PBEsol": 268.0, "LDA": 201.0}, {"member": "LaNiO₃", "note": "The field switches it in r²SCAN+rVV10 and PBEsol. Its own record lists a doubt.", "r²SCAN+rVV10": 249.0, "PBEsol": 270.0, "LDA": 204.0}, {"member": "SrIrO₃", "note": "The field switches it in every functional. Its own record lists a doubt.", "r²SCAN+rVV10": 265.0, "PBEsol": 289.0, "LDA": 239.0}, {"member": "SrMoO₃", "note": "The field switches it in every functional. Its own record lists a doubt.", "r²SCAN+rVV10": 257.0, "PBEsol": 288.0, "LDA": 233.0}, {"member": "SrNbO₃", "note": "The field switches it in the LDA. Its own record lists a doubt.", "r²SCAN+rVV10": 88.7, "PBEsol": 78.9, "LDA": 220.0}, {"member": "SrRuO₃", "note": "The field switches it in every functional. Its own record lists a doubt.", "r²SCAN+rVV10": 278.0, "PBEsol": 304.0, "LDA": 245.0}, {"member": "SrVO₃", "note": "The field switches it in r²SCAN+rVV10 and PBEsol. Its own record lists a doubt.", "r²SCAN+rVV10": 248.0, "PBEsol": 267.0, "LDA": 200.0}], "agreement": {"margin": 7.3, "all methods": {"on_each_member's_sign": {"agree": 8, "disagree": 0}, "on_each_pair's_order": {"agree": 20, "disagree": 3, "too_close_to_tell": 5}}, "PBEsol against r²SCAN+rVV10": {"on_each_member's_sign": {"agree": 8, "disagree": 0}, "on_each_pair's_order": {"agree": 24, "disagree": 0, "too_close_to_tell": 4}, "mean_difference": 16.2, "mean_absolute_difference_as_percent_of_the_mean_size": 9.1, "mean_absolute_difference_in_changes_between_members_as_percent_of_their_mean_size": 17.0}, "LDA against r²SCAN+rVV10": {"on_each_member's_sign": {"agree": 8, "disagree": 0}, "on_each_pair's_order": {"agree": 20, "disagree": 3, "too_close_to_tell": 5}, "mean_difference": -10.9, "mean_absolute_difference_as_percent_of_the_mean_size": 21.4, "mean_absolute_difference_in_changes_between_members_as_percent_of_their_mean_size": 61.3}}}, {"quantity": "the gap, in eV", "methods_and_checks": ["DFT in VASP at 0 K, in small ordered cells, from structures that the learned potential PET-MAD proposed. Each functional has its own relaxations, but for the hybrids and any G₀W₀, which are on the r²SCAN+rVV10 structures. Of the checks against measurements that bear on such cells, HSE06 passed 1 and missed none, as the members' records say."], "members": [{"member": "BaSnO₃", "note": "Its own record lists a doubt.", "r²SCAN+rVV10": 2.9, "PBEsol": 2.58, "LDA": 2.4, "HSE06": 4.05, "dielectric-dependent hybrid": 4.22}, {"member": "CaRuO₃", "note": "Its own record lists a doubt.", "r²SCAN+rVV10": 2.39, "PBEsol": 2.05, "LDA": 2.03, "HSE06": 3.5, "dielectric-dependent hybrid": 3.41}, {"member": "LaNiO₃", "note": "Its own record lists a doubt.", "r²SCAN+rVV10": 2.4, "PBEsol": 2.06, "LDA": 2.03, "HSE06": 3.51, "dielectric-dependent hybrid": 3.41}, {"member": "SrIrO₃", "note": "Its own record lists a doubt.", "r²SCAN+rVV10": 2.34, "PBEsol": 2.07, "LDA": 2.02, "HSE06": 3.46, "dielectric-dependent hybrid": 3.42}, {"member": "SrMoO₃", "note": "Its own record lists a doubt.", "r²SCAN+rVV10": 2.53, "PBEsol": 2.22, "LDA": 2.0, "HSE06": 3.65, "dielectric-dependent hybrid": 3.64}, {"member": "SrNbO₃", "note": "Its own record lists a doubt.", "r²SCAN+rVV10": 2.63, "PBEsol": 2.32, "LDA": 2.16, "HSE06": 3.76, "dielectric-dependent hybrid": 3.81}, {"member": "SrRuO₃", "note": "Its own record lists a doubt.", "r²SCAN+rVV10": 2.39, "PBEsol": 2.12, "LDA": 1.98, "HSE06": 3.51, "dielectric-dependent hybrid": 3.45}, {"member": "SrVO₃", "note": "Its own record lists a doubt.", "r²SCAN+rVV10": 2.39, "PBEsol": 2.05, "LDA": 2.03, "HSE06": 3.5, "dielectric-dependent hybrid": 3.41}], "agreement": {"margin": 0.02, "all methods": {"on_each_member's_sign": {"agree": 8, "disagree": 0}, "on_each_pair's_order": {"agree": 13, "disagree": 7, "too_close_to_tell": 8}}, "PBEsol against r²SCAN+rVV10": {"on_each_member's_sign": {"agree": 8, "disagree": 0}, "on_each_pair's_order": {"agree": 19, "disagree": 0, "too_close_to_tell": 9}, "mean_difference": -0.312, "mean_absolute_difference_as_percent_of_the_mean_size": 12.5, "mean_absolute_difference_in_changes_between_members_as_percent_of_their_mean_size": 16.9}, "LDA against r²SCAN+rVV10": {"on_each_member's_sign": {"agree": 8, "disagree": 0}, "on_each_pair's_order": {"agree": 13, "disagree": 4, "too_close_to_tell": 11}, "mean_difference": -0.415, "mean_absolute_difference_as_percent_of_the_mean_size": 16.6, "mean_absolute_difference_in_changes_between_members_as_percent_of_their_mean_size": 45.8}, "HSE06 against r²SCAN+rVV10": {"on_each_member's_sign": {"agree": 8, "disagree": 0}, "on_each_pair's_order": {"agree": 22, "disagree": 0, "too_close_to_tell": 6}, "mean_difference": 1.12, "mean_absolute_difference_as_percent_of_the_mean_size": 44.9, "mean_absolute_difference_in_changes_between_members_as_percent_of_their_mean_size": 7.4}, "dielectric-dependent hybrid against r²SCAN+rVV10": {"on_each_member's_sign": {"agree": 8, "disagree": 0}, "on_each_pair's_order": {"agree": 19, "disagree": 0, "too_close_to_tell": 9}, "mean_difference": 1.1, "mean_absolute_difference_as_percent_of_the_mean_size": 44.1, "mean_absolute_difference_in_changes_between_members_as_percent_of_their_mean_size": 58.7}}}]}